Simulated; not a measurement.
{"formula": "CoNiZn2", "space_group": "P4/mmm", "property": "magnetic ground state among collinear orders", "method": {"name": "r²SCAN", "program": "dft", "known_error": "On metals of V to Ni other than oxides and halides in our tests, it told rightly whether a magnet has a net moment or is an antiferromagnet in 82 of 96, made strong magnets' net moments 14% too large on average, and gave moments to 13 of 22 that have no magnetic order. Its competing phases and elements may have used any of our builds. Put on one zero, their energies agreed within 0.13 meV per atom in nine of ten, but about one magnetic run in fifty ended in another state."}, "notes": ["The moments are spins alone, and a site's is that within a sphere whose radius is about 0.4 of its atom's shortest bond.", "r²SCAN puts the magnetic metals Cr, Fe and Co too low in energy beside many of their compounds, so one that has been made can seem unstable, most of all where that element is among its competing phases.", "Plain r²SCAN's moments in the antiferromagnetic metals that we tested were about right where the measured ones are large, but 1 to 2 μB too high where those are about 2 μB or less. Plain r²SCAN also gives moments, small or large, to many metals that have no magnetic order."], "caution": "Some of these results are doubtful; see the notes after them.", "values": {"magnetic_order": "antiferromagnetic", "kind_of_order_is_decided_in_this_method": true, "net_moment_μB_per_formula_unit": 0.0, "site_moments_μB": {"Co": [1.38, -1.38]}, "list_of_orders": [{"order": "the ground state's order (spins opposed in all of the Co–Co pairs at 2.87 Å and half at 4.04 Å)", "energy_meV_per_magnetic_atom": -83}, {"order": "spins opposed in half of the Co–Co pairs at 2.87 Å and half at 4.04 Å", "energy_meV_per_magnetic_atom": -74}, {"order": "spins opposed in half of the Co–Co pairs at 2.87 Å and all at 4.04 Å", "energy_meV_per_magnetic_atom": -55}, {"order": "spins opposed in none of the Co–Co pairs at 2.87 Å and half at 4.04 Å", "energy_meV_per_magnetic_atom": -43}, {"order": "parallel spins on Co with Ni opposed", "energy_meV_per_magnetic_atom": 0}]}, "structure": {"cell": {"a": 4.016, "c": 2.909}, "sites": [["Co", "1a", 0, 0, 0], ["Ni", "1c", 0.5, 0.5, 0], ["Zn", "2e", 0, 0.5, 0.5]], "relaxed_in": "r²SCAN", "starting_structure": "a calculated one from the Alexandria database"}, "ground_state": {"method": "r²SCAN", "program": "dft", "energy_above_hull_meV_per_atom": 79}, "notes_on_the_results": {"notes": ["By their coarse meshes of k-points, the list's energies can be several meV off.", "Another structure of this formula, one built by analogy with a form of NiRhZn₂, in space group Fm-3m, lies 8 meV per atom below the crystal.", "Spins are opposed in all of the Co–Co pairs at 2.91 Å and in half at 4.02 Å. The spins form alternating (101) layers, 2.4 Å apart.", "This is the lowest state found from ten collinear starts. The list's distances and energies, per Co, are from rougher runs with fewer k-points, on the structure relaxed from parallel spins. With the two compared states relaxed and with the full k-points, this state lies 84 meV per Co below the state whose large Co spins are parallel. The list leaves out further states, from −23 up.", "By our own fit to the orders' energies, the couplings compete. So a non-collinear order, which this search leaves out, is likely to be lower."]}}